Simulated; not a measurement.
{"formula": "KPb2AcCl8", "space_group": "Pmmm", "property": "band gap", "method": {"name": "HSE06, without phonons or spin–orbit coupling, but for the values that name the coupling", "program": "dft", "known_error": "In our tests on ten halides of Tl or Pb, HSE06 without spin–orbit coupling missed the measured gap by 0.3 eV on average, either way."}, "notes": ["The change that spin–orbit coupling makes to the gap is from HSE06 made self-consistent with it.", "If this is a halide perovskite, its gap with the coupling is far too narrow: in our tests by 0.5 eV with germanium, and in static cubic cells by 1.1 to 2.1 with tin and 1.5 with lead.", "Coordinates of k are in the reciprocal axes of the conventional cell."], "values": {"band_gap_eV": 4.36, "gap_type": "direct", "valence_top_at": "zone-boundary point k = (0, 0.5, 0)", "conduction_bottom_at": "zone-boundary point k = (0, 0.5, 0)", "least_direct_gap_eV": 4.36, "band_gap_with_spin_orbit_eV": 3.9, "least_direct_gap_with_spin_orbit_eV": 3.9}, "structure": {"cell": {"a": 4.986, "b": 7.069, "c": 9.932}, "sites": [["K", "1a", 0, 0, 0], ["Pb", "2t", 0.5, 0.5, 0.2297], ["Ac", "1c", 0, 0, 0.5], ["Cl", "2o", 0.5, 0.262, 0], ["Cl", "2p", 0.5, 0.2411, 0.5], ["Cl", "4u", 0, 0.2548, 0.2609]], "relaxed_in": "r²SCAN+rVV10", "starting_structure": "a calculated one from the Alexandria database"}, "ground_state": {"method": "r²SCAN+rVV10", "program": "dft", "energy_above_hull_meV_per_atom": 47, "band_gap_eV": 3.75, "band_gap_with_spin_orbit_eV": 3.29, "magnetic_order": "none"}, "notes_on_the_results": {"notes": ["The remaining notes are on the crystal's structure and ground state.", "The crystal's relaxation began in space group P2/m with 12 atoms in the primitive cell, and ended within 0.03 Å of the higher symmetry of space group Pmmm."]}, "run_times": {"this_property": ["HSE06 single point with band energies, 2 runs (12 atoms): 17 s (12 k-points, bands at 1 k-point) and 26 s (16 k-points, bands at 5 k-points) on 16 vCPUs (Intel Xeon).", "HSE06+SOC single point with band energies (12 atoms, 12 k-points, bands at 1 k-point): 4.9 min on 32 vCPUs (Intel Xeon).", "Together these used 2.8 vCPU-hours."]}}